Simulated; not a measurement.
{"formula": "C6H2N2S2", "space_group": "P-1", "property": "band gap", "method": {"name": "HSE06, without phonons or spin–orbit coupling, but for the values that name the coupling", "program": "dft", "known_error": ""}, "notes": ["HSE06's band edges were sought on its k-mesh, at points where the ground state's bands lie at or near their edges, and where its own levels pointed to a narrower gap. So a place that symmetry doesn't fix is usually taken from those bands, and is only rough.", "Coordinates of k are in the reciprocal axes of the conventional cell."], "structure": {"cell": {"a": 5.559, "b": 8.027, "c": 8.646, "alpha": 109.85, "beta": 104.28, "gamma": 107.03}, "sites": [["C", "2i", -0.0036, -0.0039, 0.2516], ["C", "2i", 0.0441, 0.2619, 0.1686], ["C", "2i", 0.1593, 0.1722, 0.2608], ["C", "2i", 0.1816, 0.3115, 0.7082], ["C", "2i", 0.4033, 0.3065, 0.8085], ["C", "2i", 0.441, 0.2622, 0.3621], ["H", "2i", 0.1761, 0.4211, 0.663], ["H", "2i", 0.3877, 0.5893, 0.1406], ["N", "2i", 0.0549, 0.6697, 0.9129], ["N", "2i", 0.3267, 0.6664, 0.5525], ["S", "2i", 0.1277, 0.8748, 0.3535], ["S", "2i", 0.3503, 0.114, 0.8625]], "relaxed_in": "r²SCAN+rVV10", "starting_structure": "a measured one from the Crystallography Open Database"}, "values": {"band_gap_eV": 2.9, "gap_type": "indirect", "valence_top_at": "zone-boundary point k = (0.5, −0.5, 0)", "conduction_bottom_at": "near k = (−0.54, 0.43, 0.44)", "least_direct_gap_eV": 2.96, "least_direct_gap_at": "zone-boundary point k = (0.5, −0.5, 0)", "band_gap_with_spin_orbit_eV": 2.9}, "ground_state": {"method": "r²SCAN+rVV10", "program": "dft", "energy_above_hull_meV_per_atom": 402, "band_gap_eV": 2.27, "magnetic_order": "none"}, "notes_on_the_results": {"notes": ["Spin–orbit coupling doesn't change the gap in r²SCAN on this structure, and so is taken not to change HSE06's.", "The remaining notes are on the crystal's structure and ground state.", "Its volume ends 6% smaller than in the measured structure from which it began. The calculation leaves out thermal and zero-point expansion."]}, "run_times": {"this_property": ["HSE06 single point with band energies (24 atoms, 36 k-points, bands at 7 k-points): 15 s on 16 vCPUs (AMD EPYC).", "r²SCAN single point (24 atoms, 36 k-points): 12 s on 4 vCPUs (Intel Xeon).", "r²SCAN single point (24 atoms, 140 k-points): 10 s on 16 vCPUs (AMD EPYC).", "r²SCAN single point with band energies, 3 runs (24 atoms, 36 k-points): from 5 s (bands at 47 k-points) to 7 s (bands at 151 k-points) on 16 vCPUs, summing to 17 s.", "r²SCAN+SOC single point with band energies (24 atoms, 36 k-points, with a search for the band edges over many further k-points): 11 s on 16 vCPUs (AMD EPYC).", "Together these used 15 vCPU-minutes.", "Of these, the runs added for a study of the band edges with spin–orbit coupling (methods run: r²SCAN, r²SCAN+SOC) used 11 vCPU-minutes.", "A calculation may also rest on runs that weren't added for it."]}}